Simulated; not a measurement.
{"formula": "TlLaP2Se6", "space_group": "P2_1/c", "property": "orbital make-up of the electronic states", "method": {"name": "r²SCAN+rVV10, with Löwdin's projections of the states", "program": "our DFT code", "known_error": "In our tests on 61 crystals, our DFT code and VASP agreed within 0.05 eV on a centre and 1 point on a share nine times in ten, but another choice of orbitals often changes a share by 10 to 60% of itself, and typically moves a centre by 0.1 eV, or by 0.3 for an early metal's d and 0.7 for a metal's p."}, "notes": ["Our DFT code projects the states on free atoms' orbitals, made orthogonal by Löwdin's method, and our own script averages over energy, so counts and shares are approximate.", "A shell's centre is the mean energy of the middle 80% of its filled states, over all its element's atoms, and its marks are the means around their 10% and 90% points. Its count includes its share of the bonds, so a formally empty shell has one too.", "Energies are from the valence-band top, and states are counted down to −12 eV, or −17 for Tl 6s, Tl 6p, La 5d, P 3p and Se 4p. A shell may have gaps between its marks, so its centre is a mean and needn't be a level. Weight in a distant band can pull a mark far out, and the centre too.", "The shares of the highest filled and the lowest empty state are means over any states that are degenerate with them. Those within 0.3 eV can differ, since a flatter band nearby can outweigh that state.", "The rest of the states lies in shells that aren't named, such as most elements' outer s, or in no orbital, as between the atoms. Most metals' empty p shells aren't projected on, so their neighbours' counts and shares take in part of that weight.", "The d shell of La is wide enough to take in part of the neighbours' states, so its weight in the filled states can be too high.", "The f shell of La is empty in the free atom, so its count is mixed in from other states, and its weight in the filled states depends much on the projection.", "r²SCAN puts the empty f levels of La too low, so their share of the lowest empty states can be too high.", "These states are calculated without spin–orbit coupling, which would split Se 4p and Tl 6p.", "The remaining notes are on the crystal's structure and ground state.", "The gap in r²SCAN+rVV10 is typically 20 to 30% too narrow, by our tests."], "caution": "The crystal's structure or ground state is in some doubt; see the notes after the results.", "structure": {"cell": {"a": 12.327, "b": 7.774, "c": 11.921, "beta": 110.02}, "sites": [["Tl", "4e", 0.1302, 0.0924, 0.3759], ["La", "4e", 0.3479, 0.6042, 0.5944], ["P", "4e", 0.2047, 0.6177, 0.265], ["P", "4e", 0.3198, 0.0988, 0.7526], ["Se", "4e", 0.1037, 0.5181, 0.3673], ["Se", "4e", 0.1219, 0.7091, 0.082], ["Se", "4e", 0.2064, 0.2101, 0.1372], ["Se", "4e", 0.3271, 0.6863, 0.8638], ["Se", "4e", 0.4071, 0.1945, 0.935], ["Se", "4e", 0.4452, 0.5219, 0.1816]], "relaxed_in": "r²SCAN+rVV10", "starting_structure": "a calculated one from the Materials Project"}, "values": {"filled_shells": {"Tl 6s": {"electrons_per_atom": 2.0, "centre_eV": -3.9, "lower_mark_eV": -5.6, "upper_mark_eV": -0.5}, "Tl 6p": {"electrons_per_atom": 0.9, "centre_eV": null, "lower_mark_eV": null, "upper_mark_eV": -1.0}, "La 5d": {"electrons_per_atom": 1.7, "centre_eV": null, "lower_mark_eV": null, "upper_mark_eV": -0.9}, "La 4f": {"electrons_per_atom": 0.2, "centre_eV": -1.3, "lower_mark_eV": -3.4, "upper_mark_eV": -0.4}, "P 3p": {"electrons_per_atom": 3.0, "centre_eV": null, "lower_mark_eV": null, "upper_mark_eV": -2.7}, "Se 4p": {"electrons_per_atom": 4.4, "centre_eV": -2.29, "lower_mark_eV": -5.8, "upper_mark_eV": -0.6}}, "shares_within_0.3_eV_of_the_valence_band_top_percent": {"Se 4p": 77, "Tl 6s": 13, "La 5d": 2, "P 3p": 2, "La 4f": 1, "Tl 6p": 1, "the rest": 4}, "shares_within_0.3_eV_of_the_conduction_band_bottom_percent": {"Se 4p": 33, "La 4f": 18, "La 5d": 13, "P 3p": 9, "Tl 6p": 3, "the rest": 24}, "shares_of_the_highest_filled_state_percent": {"Se 4p": 79, "Tl 6s": 12, "La 5d": 2, "P 3p": 2, "La 4f": 1, "the rest": 4}, "shares_of_the_lowest_empty_state_percent": {"Se 4p": 35, "La 5d": 14, "La 4f": 11, "P 3p": 10, "Tl 6p": 4, "the rest": 26}}, "ground_state": {"method": "r²SCAN+rVV10", "program": "our DFT code", "energy_above_hull_meV_per_atom": 0, "magnetic_order": "none"}, "notes_on_the_results": {"notes": ["Part of Tl 6p lies far down, among the s bands, which pull its lower mark down to −13.7 eV, and can pull its centre too, which comes out at −3.92 eV, so neither is given as a value.", "Part of La 5d lies far down, among the s bands, which pull its lower mark down to −11.1 eV, and can pull its centre too, which comes out at −2.96 eV, so neither is given as a value.", "Part of P 3p lies far down, among the s bands, which pull its lower mark down to −13.0 eV, and can pull its centre too, which comes out at −6.48 eV, so neither is given as a value.", "The remaining notes are on the crystal's structure and ground state.", "Learned potentials relaxed some other structures of this formula and put them higher, and DFT didn't calculate them, so one may still be lower."]}, "run_times": {"this_property": ["Our DFT code, r²SCAN+rVV10 single point with density of states (40 atoms, 36 k-points, 175-point k-mesh for the density of states): 6.7 min on 16 vCPUs (Intel Xeon)."]}}